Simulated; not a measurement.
{"formula": "La4V5Si4O22", "space_group": "P-1", "property": "infrared spectrum", "method": {"name": "r²SCAN+U (U = 1 eV on V), from the harmonic vibrations at Γ and the Born charges, with those charges from Berry phases, and with the electronic permittivity in HSE06", "program": "dft", "known_error": "In our tests of r²SCAN on 200 measured infrared and Raman lines of 41 crystals, half of the frequencies were within 1.6% and nine in ten within 7%, soft ones worst, but no intensity was compared with a measurement; none of those tests was on a magnet."}, "notes": ["In our tests HSE06's electronic permittivity was 5% below the measured one in MnO, and 7 to 25% below PBEsol+U's in four oxides.", "By symmetry, the optical modes are 45Ag, seen in Raman spectra alone; and 57Au, seen in infrared spectra alone.", "Only a few kinds of bond are examined in naming a mode's motion, so it may also stretch others.", "The lines are at their harmonic, transverse frequencies. Stability away from Γ wasn't calculated. Intensities are areas, averaged over directions and for a mole of the formula as it's written. A relative one has the largest as 100, and is null where symmetry forbids the line. Only the main shares of the kinetic energy are given.", "The remaining notes are on the crystal's structure and ground state.", "In our tests on oxides, the gap in r²SCAN with a U missed measured ones by 0.5 eV on average, and was about as often too wide as too narrow.", "r²SCAN+U can choose the wrong magnetic order, or give one to a crystal that really has none.", "With a U, an order of the d orbitals can distort a crystal far more than it really does."], "caution": "Some of these results are doubtful; see the notes after them.", "values": {"infrared_active_lines": 57, "strongest_line_cm-1": 405, "its_intensity_km_per_mol": 2334, "total_intensity_km_per_mol": 38806, "highest_polar_longitudinal_frequency_cm-1": 1179, "lines": [{"frequency_cm-1": 53, "symmetry": "Ag", "relative_intensity": null, "raman_active": true, "kinetic_energy": "La 75%, O 23%"}, {"frequency_cm-1": 72, "symmetry": "Au", "relative_intensity": 0, "raman_active": false, "kinetic_energy": "La 59%, O 25%"}, {"frequency_cm-1": 88, "symmetry": "Ag", "relative_intensity": null, "raman_active": true, "kinetic_energy": "La 72%, O 26%"}, {"frequency_cm-1": 88, "symmetry": "Au", "relative_intensity": 1, "raman_active": false, "kinetic_energy": "La 37%, O 33%, V 25%"}, {"frequency_cm-1": 92, "symmetry": "Ag", "relative_intensity": null, "raman_active": true, "kinetic_energy": "La 89%"}, {"frequency_cm-1": 95, "symmetry": "Au", "relative_intensity": 35, "raman_active": false, "kinetic_energy": "La 53%, O 30%"}, {"frequency_cm-1": 108, "symmetry": "Au", "relative_intensity": 3, "raman_active": false, "kinetic_energy": "La 48%, O 40%"}, {"frequency_cm-1": 113, "symmetry": "Ag", "relative_intensity": null, "raman_active": true, "kinetic_energy": "O 65%, La 29%"}, {"frequency_cm-1": 119, "symmetry": "Au", "relative_intensity": 1, "raman_active": false, "kinetic_energy": "V 48%, O 31%, La 17%"}, {"frequency_cm-1": 122, "symmetry": "Ag", "relative_intensity": null, "raman_active": true, "kinetic_energy": "La 65%, O 33%"}, {"frequency_cm-1": 130, "symmetry": "Au", "relative_intensity": 7, "raman_active": false, "kinetic_energy": "La 45%, V 42%"}, {"frequency_cm-1": 133, "symmetry": "Ag", "relative_intensity": null, "raman_active": true, "kinetic_energy": "O 68%, La 25%"}, {"frequency_cm-1": 145, "symmetry": "Au", "relative_intensity": 28, "raman_active": false, "kinetic_energy": "La 42%, O 29%, V 16%"}, {"frequency_cm-1": 149, "symmetry": "Ag", "relative_intensity": null, "raman_active": true, "kinetic_energy": "La 77%, O 16%"}, {"frequency_cm-1": 154, "symmetry": "Au", "relative_intensity": 1, "raman_active": false, "kinetic_energy": "La 57%, V 21%, O 20%"}, {"frequency_cm-1": 158, "symmetry": "Au", "relative_intensity": 6, "raman_active": false, "kinetic_energy": "O 49%, La 28%, V 20%"}, {"frequency_cm-1": 169, "symmetry": "Ag", "relative_intensity": null, "raman_active": true, "kinetic_energy": "O 82%, La 16%"}, {"frequency_cm-1": 171, "symmetry": "Au", "relative_intensity": 44, "raman_active": false, "kinetic_energy": "V 53%, O 42%"}, {"frequency_cm-1": 179, "symmetry": "Ag", "relative_intensity": null, "raman_active": true, "kinetic_energy": "O 70%, Si 23%", "motion": "shifts Si₂O₇ groups"}, {"frequency_cm-1": 180, "symmetry": "Au", "relative_intensity": 17, "raman_active": false, "kinetic_energy": "O 52%, V 24%"}, {"frequency_cm-1": 183, "symmetry": "Ag", "relative_intensity": null, "raman_active": true, "kinetic_energy": "La 48%, O 42%"}, {"frequency_cm-1": 186, "symmetry": "Ag", "relative_intensity": null, "raman_active": true, "kinetic_energy": "La 68%, O 25%"}, {"frequency_cm-1": 187, "symmetry": "Au", "relative_intensity": 6, "raman_active": false, "kinetic_energy": "V 80%"}, {"frequency_cm-1": 192, "symmetry": "Au", "relative_intensity": 4, "raman_active": false, "kinetic_energy": "V 65%, O 33%"}, {"frequency_cm-1": 197, "symmetry": "Ag", "relative_intensity": null, "raman_active": true, "kinetic_energy": "O 93%"}, {"frequency_cm-1": 220, "symmetry": "Au", "relative_intensity": 16, "raman_active": false, "kinetic_energy": "O 59%, V 25%"}, {"frequency_cm-1": 223, "symmetry": "Au", "relative_intensity": 14, "raman_active": false, "kinetic_energy": "O 67%, V 24%"}, {"frequency_cm-1": 228, "symmetry": "Ag", "relative_intensity": null, "raman_active": true, "kinetic_energy": "O 89%"}, {"frequency_cm-1": 230, "symmetry": "Ag", "relative_intensity": null, "raman_active": true, "kinetic_energy": "O 90%"}, {"frequency_cm-1": 231, "symmetry": "Au", "relative_intensity": 12, "raman_active": false, "kinetic_energy": "O 61%, V 22%"}, {"frequency_cm-1": 243, "symmetry": "Au", "relative_intensity": 20, "raman_active": false, "kinetic_energy": "V 52%, O 40%"}, {"frequency_cm-1": 249, "symmetry": "Au", "relative_intensity": 26, "raman_active": false, "kinetic_energy": "V 62%, O 34%"}, {"frequency_cm-1": 252, "symmetry": "Au", "relative_intensity": 35, "raman_active": false, "kinetic_energy": "V 72%, O 24%"}, {"frequency_cm-1": 261, "symmetry": "Ag", "relative_intensity": null, "raman_active": true, "kinetic_energy": "O 69%, Si 29%"}, {"frequency_cm-1": 271, "symmetry": "Au", "relative_intensity": 6, "raman_active": false, "kinetic_energy": "V 61%, O 38%"}, {"frequency_cm-1": 284, "symmetry": "Au", "relative_intensity": 40, "raman_active": false, "kinetic_energy": "O 49%, V 38%"}, {"frequency_cm-1": 291, "symmetry": "Au", "relative_intensity": 30, "raman_active": false, "kinetic_energy": "O 49%, V 44%"}, {"frequency_cm-1": 293, "symmetry": "Au", "relative_intensity": 14, "raman_active": false, "kinetic_energy": "O 71%, V 28%"}, {"frequency_cm-1": 297, "symmetry": "Ag", "relative_intensity": null, "raman_active": true, "kinetic_energy": "O 88%"}, {"frequency_cm-1": 298, "symmetry": "Au", "relative_intensity": 33, "raman_active": false, "kinetic_energy": "V 51%, O 40%"}, {"frequency_cm-1": 307, "symmetry": "Ag", "relative_intensity": null, "raman_active": true, "kinetic_energy": "O 86%"}, {"frequency_cm-1": 312, "symmetry": "Au", "relative_intensity": 12, "raman_active": false, "kinetic_energy": "O 55%, V 40%"}, {"frequency_cm-1": 315, "symmetry": "Au", "relative_intensity": 6, "raman_active": false, "kinetic_energy": "O 51%, V 43%"}, {"frequency_cm-1": 324, "symmetry": "Au", "relative_intensity": 11, "raman_active": false, "kinetic_energy": "O 71%, V 20%"}, {"frequency_cm-1": 325, "symmetry": "Ag", "relative_intensity": null, "raman_active": true, "kinetic_energy": "O 90%"}, {"frequency_cm-1": 330, "symmetry": "Ag", "relative_intensity": null, "raman_active": true, "kinetic_energy": "O 99%"}, {"frequency_cm-1": 338, "symmetry": "Ag", "relative_intensity": null, "raman_active": true, "kinetic_energy": "O 94%", "motion": "bends Si₂O₇ groups"}, {"frequency_cm-1": 340, "symmetry": "Au", "relative_intensity": 60, "raman_active": false, "kinetic_energy": "V 47%, O 45%"}, {"frequency_cm-1": 349, "symmetry": "Ag", "relative_intensity": null, "raman_active": true, "kinetic_energy": "O 90%", "motion": "bends Si₂O₇ groups"}, {"frequency_cm-1": 351, "symmetry": "Ag", "relative_intensity": null, "raman_active": true, "kinetic_energy": "O 98%"}, {"frequency_cm-1": 353, "symmetry": "Au", "relative_intensity": 53, "raman_active": false, "kinetic_energy": "O 69%, V 23%", "motion": "bends Si₂O₇ groups"}, {"frequency_cm-1": 357, "symmetry": "Au", "relative_intensity": 37, "raman_active": false, "kinetic_energy": "O 67%, V 29%"}, {"frequency_cm-1": 367, "symmetry": "Ag", "relative_intensity": null, "raman_active": true, "kinetic_energy": "O 98%", "motion": "bends Si₂O₇ groups"}, {"frequency_cm-1": 370, "symmetry": "Au", "relative_intensity": 65, "raman_active": false, "kinetic_energy": "O 65%, V 30%"}, {"frequency_cm-1": 378, "symmetry": "Au", "relative_intensity": 15, "raman_active": false, "kinetic_energy": "O 90%", "motion": "bends Si₂O₇ groups"}, {"frequency_cm-1": 388, "symmetry": "Ag", "relative_intensity": null, "raman_active": true, "kinetic_energy": "O 80%, Si 20%"}, {"frequency_cm-1": 390, "symmetry": "Ag", "relative_intensity": null, "raman_active": true, "kinetic_energy": "O 98%", "motion": "stretches V–O"}, {"frequency_cm-1": 396, "symmetry": "Au", "relative_intensity": 28, "raman_active": false, "kinetic_energy": "O 53%, V 38%", "motion": "stretches V–O"}, {"frequency_cm-1": 399, "symmetry": "Au", "relative_intensity": 39, "raman_active": false, "kinetic_energy": "O 83%", "motion": "bends Si₂O₇ groups"}, {"frequency_cm-1": 400, "symmetry": "Ag", "relative_intensity": null, "raman_active": true, "kinetic_energy": "O 99%", "motion": "bends Si₂O₇ groups"}, {"frequency_cm-1": 405, "symmetry": "Au", "relative_intensity": 100, "raman_active": false, "kinetic_energy": "O 80%, V 18%", "motion": "stretches V–O"}, {"frequency_cm-1": 413, "symmetry": "Au", "relative_intensity": 59, "raman_active": false, "kinetic_energy": "O 83%"}, {"frequency_cm-1": 427, "symmetry": "Ag", "relative_intensity": null, "raman_active": true, "kinetic_energy": "O 86%", "motion": "bends Si₂O₇ groups"}, {"frequency_cm-1": 448, "symmetry": "Au", "relative_intensity": 3, "raman_active": false, "kinetic_energy": "O 51%, V 29%, Si 18%"}, {"frequency_cm-1": 459, "symmetry": "Au", "relative_intensity": 0, "raman_active": false, "kinetic_energy": "O 78%, V 19%", "motion": "stretches V–O"}, {"frequency_cm-1": 467, "symmetry": "Ag", "relative_intensity": null, "raman_active": true, "kinetic_energy": "O 95%", "motion": "stretches V–O"}, {"frequency_cm-1": 471, "symmetry": "Au", "relative_intensity": 20, "raman_active": false, "kinetic_energy": "O 76%, V 24%", "motion": "stretches V–O"}, {"frequency_cm-1": 476, "symmetry": "Ag", "relative_intensity": null, "raman_active": true, "kinetic_energy": "O 66%, Si 34%", "motion": "bends Si₂O₇ groups"}, {"frequency_cm-1": 482, "symmetry": "Au", "relative_intensity": 4, "raman_active": false, "kinetic_energy": "O 62%, Si 27%", "motion": "bends Si₂O₇ groups"}, {"frequency_cm-1": 487, "symmetry": "Au", "relative_intensity": 22, "raman_active": false, "kinetic_energy": "O 67%, Si 22%", "motion": "bends Si₂O₇ groups"}, {"frequency_cm-1": 496, "symmetry": "Au", "relative_intensity": 46, "raman_active": false, "kinetic_energy": "O 87%", "motion": "stretches V–O"}, {"frequency_cm-1": 501, "symmetry": "Ag", "relative_intensity": null, "raman_active": true, "kinetic_energy": "O 83%, Si 17%", "motion": "bends Si₂O₇ groups"}, {"frequency_cm-1": 510, "symmetry": "Ag", "relative_intensity": null, "raman_active": true, "kinetic_energy": "O 79%, Si 21%", "motion": "bends Si₂O₇ groups"}, {"frequency_cm-1": 512, "symmetry": "Au", "relative_intensity": 91, "raman_active": false, "kinetic_energy": "O 73%, Si 18%", "motion": "bends Si₂O₇ groups"}, {"frequency_cm-1": 517, "symmetry": "Ag", "relative_intensity": null, "raman_active": true, "kinetic_energy": "O 90%", "motion": "stretches V–O"}, {"frequency_cm-1": 517, "symmetry": "Au", "relative_intensity": 13, "raman_active": false, "kinetic_energy": "O 89%", "motion": "stretches V–O"}, {"frequency_cm-1": 530, "symmetry": "Au", "relative_intensity": 0, "raman_active": false, "kinetic_energy": "O 82%, V 16%", "motion": "stretches V–O"}, {"frequency_cm-1": 533, "symmetry": "Ag", "relative_intensity": null, "raman_active": true, "kinetic_energy": "O 93%", "motion": "stretches V–O"}, {"frequency_cm-1": 536, "symmetry": "Au", "relative_intensity": 20, "raman_active": false, "kinetic_energy": "O 62%, Si 22%, V 16%", "motion": "bends Si₂O₇ groups"}, {"frequency_cm-1": 542, "symmetry": "Ag", "relative_intensity": null, "raman_active": true, "kinetic_energy": "O 82%, Si 18%", "motion": "bends Si₂O₇ groups"}, {"frequency_cm-1": 547, "symmetry": "Ag", "relative_intensity": null, "raman_active": true, "kinetic_energy": "O 77%, Si 22%", "motion": "bends Si₂O₇ groups"}, {"frequency_cm-1": 548, "symmetry": "Au", "relative_intensity": 15, "raman_active": false, "kinetic_energy": "O 66%, Si 22%", "motion": "bends Si₂O₇ groups"}, {"frequency_cm-1": 580, "symmetry": "Ag", "relative_intensity": null, "raman_active": true, "kinetic_energy": "O 96%", "motion": "stretches V–O"}, {"frequency_cm-1": 583, "symmetry": "Au", "relative_intensity": 36, "raman_active": false, "kinetic_energy": "O 76%, V 22%", "motion": "stretches V–O"}, {"frequency_cm-1": 603, "symmetry": "Ag", "relative_intensity": null, "raman_active": true, "kinetic_energy": "O 98%", "motion": "stretches V–O"}, {"frequency_cm-1": 608, "symmetry": "Au", "relative_intensity": 25, "raman_active": false, "kinetic_energy": "O 68%, V 28%", "motion": "stretches V–O"}, {"frequency_cm-1": 665, "symmetry": "Au", "relative_intensity": 2, "raman_active": false, "kinetic_energy": "Si 64%, O 33%", "motion": "stretches Si–O symmetrically"}, {"frequency_cm-1": 672, "symmetry": "Ag", "relative_intensity": null, "raman_active": true, "kinetic_energy": "Si 61%, O 39%", "motion": "stretches Si–O symmetrically"}, {"frequency_cm-1": 846, "symmetry": "Au", "relative_intensity": 59, "raman_active": false, "kinetic_energy": "O 82%, Si 17%", "motion": "stretches Si–O"}, {"frequency_cm-1": 860, "symmetry": "Ag", "relative_intensity": null, "raman_active": true, "kinetic_energy": "O 83%, Si 17%", "motion": "stretches Si–O"}, {"frequency_cm-1": 875, "symmetry": "Au", "relative_intensity": 77, "raman_active": false, "kinetic_energy": "O 64%, Si 36%", "motion": "stretches Si–O antisymmetrically"}, {"frequency_cm-1": 882, "symmetry": "Ag", "relative_intensity": null, "raman_active": true, "kinetic_energy": "O 66%, Si 34%", "motion": "stretches Si–O antisymmetrically"}, {"frequency_cm-1": 911, "symmetry": "Au", "relative_intensity": 62, "raman_active": false, "kinetic_energy": "O 69%, Si 31%", "motion": "stretches Si–O"}, {"frequency_cm-1": 934, "symmetry": "Ag", "relative_intensity": null, "raman_active": true, "kinetic_energy": "O 66%, Si 34%", "motion": "stretches Si–O antisymmetrically"}, {"frequency_cm-1": 935, "symmetry": "Au", "relative_intensity": 62, "raman_active": false, "kinetic_energy": "O 64%, Si 36%", "motion": "stretches Si–O"}, {"frequency_cm-1": 948, "symmetry": "Ag", "relative_intensity": null, "raman_active": true, "kinetic_energy": "O 68%, Si 31%", "motion": "stretches Si–O"}, {"frequency_cm-1": 992, "symmetry": "Au", "relative_intensity": 38, "raman_active": false, "kinetic_energy": "O 66%, Si 34%", "motion": "stretches Si–O antisymmetrically"}, {"frequency_cm-1": 1007, "symmetry": "Ag", "relative_intensity": null, "raman_active": true, "kinetic_energy": "O 61%, Si 39%", "motion": "stretches Si–O antisymmetrically"}, {"frequency_cm-1": 1042, "symmetry": "Au", "relative_intensity": 88, "raman_active": false, "kinetic_energy": "O 62%, Si 37%", "motion": "stretches Si–O"}, {"frequency_cm-1": 1052, "symmetry": "Ag", "relative_intensity": null, "raman_active": true, "kinetic_energy": "O 67%, Si 33%", "motion": "stretches Si–O antisymmetrically"}, {"frequency_cm-1": 1134, "symmetry": "Ag", "relative_intensity": null, "raman_active": true, "kinetic_energy": "O 84%, Si 16%", "motion": "stretches Si–O antisymmetrically"}, {"frequency_cm-1": 1141, "symmetry": "Au", "relative_intensity": 91, "raman_active": false, "kinetic_energy": "O 81%, Si 18%", "motion": "stretches Si–O antisymmetrically"}]}, "structure": {"cell": {"a": 5.643, "b": 7.293, "c": 11.143, "alpha": 80.27, "beta": 89.89, "gamma": 67.6}, "sites": [["La", "2i", 0.1386, 0.714, 0.2578], ["La", "2i", 0.4241, 0.1439, 0.2521], ["V", "1a", 0, 0, 0], ["V", "1b", 0, 0, 0.5], ["V", "1c", 0, 0.5, 0], ["V", "1d", 0.5, 0, 0], ["V", "1e", 0.5, 0.5, 0], ["Si", "2i", 0.2024, 0.5918, 0.7306], ["Si", "2i", 0.3621, 0.2771, 0.5431], ["O", "2i", 0.0127, 0.4487, 0.1837], ["O", "2i", 0.0777, 0.8202, 0.6593], ["O", "2i", 0.1503, 0.6991, 0.0139], ["O", "2i", 0.1991, 0.1334, 0.5808], ["O", "2i", 0.2363, 0.0431, 0.8705], ["O", "2i", 0.2629, 0.4317, 0.6392], ["O", "2i", 0.2752, 0.9577, 0.1279], ["O", "2i", 0.3169, 0.3805, 0.4032], ["O", "2i", 0.3358, 0.8541, 0.4117], ["O", "2i", 0.361, 0.2879, 0.0197], ["O", "2i", 0.4627, 0.5489, 0.8105]], "relaxed_in": "r²SCAN+U (U = 1 eV on V)", "starting_structure": "a calculated one from the Materials Project"}, "ground_state": {"method": "r²SCAN+U", "program": "dft", "energy_above_hull_meV_per_atom": 0, "magnetic_order": "ferromagnetic", "kind_of_order_is_decided_in_this_method": false}, "notes_on_the_results": {"notes": ["For one entry of the Born tensor of the site V4, r²SCAN+U gives 12.46 e and HSE06 gives 9.64 e. So large a difference is rare in our runs, and either calculation's Born charges may be far off, as may any figure that rests on them.", "The second strongest line, at 1141 cm⁻¹, is 91% as strong as the strongest, so a small error could make them change places.", "The Born charges, as means over directions and each element's atoms, are 4.22 for La, 3.82 for V, 3.56 for Si and −2.28 for O. A line's dipole needn't follow from the mean Born charges, since their principal values run from −2.67 to 12.48 for V and from −4.23 to −0.93 for O.", "The remaining notes are on the crystal's structure and ground state.", "The crystal's relaxation began in space group C2/m with 35 atoms in the primitive cell, and didn't keep that symmetry.", "The magnetic order is undecided, since the lowest states are too close to rank with confidence."]}, "run_times": {"this_property": ["r²SCAN+U finite-difference Γ-point phonons with their ground state (35 atoms, 105 k-points, spin-polarised): 4.4 h on 16 vCPUs (Intel Xeon).", "r²SCAN+U single point with Berry-phase polarisation, 106 runs (35 atoms, 140 k-points, spin-polarised): 2.4 to 8.8 min each on 16 vCPUs (Intel Xeon), summing to 8.9 h.", "HSE06 single point (35 atoms, 24 k-points, spin-polarised): 36 min on 16 vCPUs (AMD EPYC).", "HSE06 DFPT permittivity and Born charges with their ground state (35 atoms, 24 k-points, further k-points of its own for the field's response, spin-polarised): 28 min on 32 vCPUs (Intel Xeon).", "Together these used 238 vCPU-hours."]}}